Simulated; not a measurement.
{"formula": "CaAu2Zn9", "space_group": "I4_1/amd", "property": "relaxed structure and formation energy", "method": {"name": "r²SCAN", "program": "our DFT code", "known_error": "On alloys and other crystals with few anions or none in our tests, it missed measured formation enthalpies by 0.05 eV per atom and volumes by 1.5% on average. Its competing phases and elements may have used any of our builds. Put on one zero, their energies agreed within 0.13 meV per atom in nine of ten, but about one magnetic run in fifty ended in another state."}, "notes": ["A learned potential took the relaxation's first steps, and DFT finished it. No distortion of lower symmetry was looked for, except any that an order of spins or orbitals brings, so the crystal may be unstable against one.", "The values with spin–orbit coupling rest on a further run, with no atom moved. All the others leave it out. In our tests on six compounds, our DFT code and VASP differed by 0.01 eV per atom on average in the coupling's effect on the formation energy.", "The hull is built from a list of measured and predicted phases of these elements, in the same method. Most of those were relaxed by a learned potential and then loosely by DFT, which in a few left the potential's cell as it was.", "In our tests the cohesive energies of 22 transition metals missed by 0.4 eV per atom on average, and a compound carries its elements' errors in proportion.", "The states at the Fermi level are averaged over about 0.1 eV.", "A label such as Zn1 counts that element's sites, in the structure's order.", "The formation energy is relative to fcc Ca, fcc Au and hcp Zn.", "Our list of phases has no other structure of this formula, so none was compared."], "structure": {"origin_choice": 2, "cell": {"a": 10.659, "c": 6.899}, "sites": [["Ca", "4a", 0, 0.75, 0.125], ["Au", "8d", 0, 0, 0.5], ["Zn", "4b", 0, 0.25, 0.375], ["Zn", "32i", 0.1216, 0.0406, 0.1749]], "relaxed_in": "r²SCAN", "before_relaxation": {"source": "a calculated one from the Alexandria database", "space_group": "I4_1/amd", "origin_choice": 2, "cell": {"a": 10.817, "c": 6.998}, "sites": [["Ca", "4a", 0, 0.75, 0.125], ["Au", "8d", 0, 0, 0.5], ["Zn", "4b", 0, 0.25, 0.375], ["Zn", "32i", 0.1212, 0.0411, 0.1736]]}}, "values": {"formation_energy_eV_per_atom": -0.28, "energy_above_hull_meV_per_atom": 6, "cohesive_energy_eV_per_atom": 2.13, "band_gap_eV": 0.0, "states_at_fermi_level_per_eV_per_atom": 0.3, "unenhanced_sommerfeld_coefficient_mJ_per_K2_per_mol_of_atoms": 0.7, "density_g_per_cm3": 8.66, "volume_Å3_per_atom": 16.33, "magnetic_order": "none", "formation_energy_with_spin_orbit_eV_per_atom": -0.29, "band_gap_with_spin_orbit_eV": 0.0, "states_at_fermi_level_with_spin_orbit_per_eV_per_atom": 0.29, "dimensions_of_bonding": 3, "is_polar": false, "nearest_neighbours_Å": {"Zn–Zn": 2.56, "Au–Zn": 2.63, "Ca–Zn": 3.31}, "neighbours": {"Ca": "18 Zn (8 at 3.31, 8 at 3.38 and 2 at 3.45 Å) and 4 Au at 3.71 Å", "Au": "10 Zn (4 at 2.63, 4 at 2.67 and 2 at 2.80 Å) and 2 Ca at 3.71 Å", "Zn1": "4 Au at 2.80 Å, 8 Zn at 2.93 Å and 2 Ca at 3.45 Å", "Zn2": "8 Zn at 2.56 to 3.06 Å, 2 Au at 2.63 and 2.67 Å and 2 Ca at 3.31 and 3.38 Å"}, "lowest_mixture_of_other_formulas": [{"formula": "Ca4Zn51", "space_group": "R-3", "share_of_atoms": 0.388, "formation_energy_eV_per_atom": -0.196, "structure_is_from": "the Materials Project"}, {"formula": "CaAu2Zn4", "space_group": "P4_2/mnm", "share_of_atoms": 0.386, "formation_energy_eV_per_atom": -0.439, "structure_is_from": "Alexandria"}, {"formula": "AuZn3", "space_group": "Pm-3n", "share_of_atoms": 0.226, "formation_energy_eV_per_atom": -0.18, "structure_is_from": "the Materials Project"}], "energy_above_that_mixture_meV_per_atom": 6}, "notes_on_the_results": {"notes": ["The relaxed crystal is itself among the listed phases, one from Alexandria.", "No lower state came from starting with parallel spins."]}, "run_times": {"relaxation_and_ground_state": ["The learned potential PET-MAD, first guess at the structure, which DFT may not use (24 atoms): 13 s on 4 vCPUs (Intel Xeon).", "Our DFT code, r²SCAN single point, 2 runs (24 atoms): 32 s (96 k-points, light settings) and 40 s (32 k-points, spin-polarised) on 4 vCPUs.", "Our DFT code, r²SCAN single point, 3 runs (24 atoms): from 10 s to 12 s (both of those: 96 k-points, spin-polarised, light settings) on 16 vCPUs (AMD EPYC), summing to 32 s.", "Our DFT code, r²SCAN relaxation (24 atoms, 96 k-points, 4 steps): 9 s on 16 vCPUs (AMD EPYC).", "Our DFT code, r²SCAN single point with band energies (24 atoms, 108 k-points, bands at 81 k-points): 37 s on 16 vCPUs (Intel Xeon).", "Our DFT code, r²SCAN single point with density of states (24 atoms, 45 k-points, 360-point k-mesh for the density of states): 17 s on 16 vCPUs (AMD EPYC).", "Our DFT code, r²SCAN+SOC single point with density of states (24 atoms, 45 k-points, 360-point k-mesh for the density of states): 46 s on 16 vCPUs (AMD EPYC).", "Together these used 43 vCPU-minutes."]}}